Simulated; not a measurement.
{"formula": "Cu2Cd3Cl8", "space_group": "C2/m", "property": "Bader charges", "method": {"name": "r²SCAN+rVV10, with Bader's analysis of the density", "program": "our DFT code", "known_error": "In our tests on over 100 crystals, our DFT code's and VASP's mean charges of an element differed by 0.01 e in the median, and by about 0.3 e at most, in perchlorates, where our DFT code's match a calculation with all the electrons."}, "notes": ["A Bader charge is not an oxidation state: in a salt it's usually smaller, and in an alloy it also counts how the atoms share the space.", "Our own script averages the atoms' charges, and gives any maximum of the density on a bond between two like atoms of a non-metal or metalloid to those atoms.", "The remaining notes are on the crystal's structure and ground state.", "r²SCAN binds monovalent Cu in halides too weakly against divalent Cu and the metal, by 0.3 to 0.5 eV for each Cu atom in our tests against measurement. So it makes the real CuCl, CuBr and CuI unstable, and halides with less Cu too stable.", "r²SCAN+rVV10 puts Cu's and Ag's filled d levels too high, so such a compound's gap is typically 1 to 2 eV too narrow, and can close."], "values": {"mean_charges_e": {"Cu": 0.63, "Cd": 1.21, "Cl": -0.61}, "mean_basin_volumes_Å3": {"Cu": 14.1, "Cd": 15.7, "Cl": 27.3}}, "structure": {"cell": {"a": 12.49, "b": 7.635, "c": 6.601, "beta": 110.73}, "sites": [["Cu", "4i", 0.3863, 0, 0.923], ["Cd", "2a", 0, 0, 0], ["Cd", "4h", 0, 0.2542, 0.5], ["Cl", "4i", 0.1248, 0, 0.7488], ["Cl", "4i", 0.3726, 0, 0.2542], ["Cl", "8j", 0.1251, 0.245, 0.2539]], "relaxed_in": "r²SCAN+rVV10", "starting_structure": "a calculated one from the Alexandria database"}, "ground_state": {"method": "r²SCAN+rVV10", "program": "our DFT code", "energy_above_hull_meV_per_atom": 12, "magnetic_order": "none"}, "run_times": {"this_property": ["Our DFT code, r²SCAN+rVV10 single point with Bader charges (13 atoms, 144 k-points): 16 s on 16 vCPUs (Intel Xeon)."]}}